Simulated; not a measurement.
{"formula": "LiCa2InGe2", "space_group": "Pnma", "property": "electric field gradients and quadrupole couplings", "method": {"name": "r²SCAN", "program": "dft", "known_error": "In our tests on 74 crystals, 83 quadrupole couplings of various elements lay typically 10% from the measured ones, and within 25% four times in five, though small ones can be far off."}, "notes": ["The gradients are for atoms at rest. Vzz is the tensor's principal value of largest size. A coupling is the size of eQVzz/h, for the isotope's tabulated quadrupole moment Q (Stone, IAEA, INDC(NDS)-0833, 2021). A site's number counts its element's sites in the structure's order.", "Spin–orbit coupling is left out, which can move the gradients at and beside In. In our tests it moved some heavy elements' by next to nothing, and Bi's in Bi₂Se₃ by over half."], "caution": "Some of these results are doubtful; see the notes after them.", "values": {"sites": {"Li": {"Vzz_1e21_V_per_m2": -0.018, "asymmetry": 0.8, "isotope": "7Li", "quadrupole_coupling_size_MHz": 0.018, "highest_NQR_line_MHz": 0.01}, "Ca1": {"Vzz_1e21_V_per_m2": 1.44, "asymmetry": 0.77, "isotope": "43Ca", "quadrupole_coupling_size_MHz": 1.42, "highest_NQR_line_MHz": 0.285}, "Ca2": {"Vzz_1e21_V_per_m2": 1.48, "asymmetry": 0.16, "isotope": "43Ca", "quadrupole_coupling_size_MHz": 1.46, "highest_NQR_line_MHz": 0.311}, "In": {"Vzz_1e21_V_per_m2": 1.14, "asymmetry": 0.66, "Vzz_axis": "at 74° to its shortest bond (to Ge)", "isotope": "115In", "quadrupole_coupling_size_MHz": 21.4, "highest_NQR_line_MHz": 3.43}, "Ge1": {"Vzz_1e21_V_per_m2": -10.5, "asymmetry": 0.23, "isotope": "73Ge", "quadrupole_coupling_size_MHz": 49.6, "highest_NQR_line_MHz": 8.23}, "Ge2": {"Vzz_1e21_V_per_m2": -14.2, "asymmetry": 0.7, "isotope": "73Ge", "quadrupole_coupling_size_MHz": 67.3, "highest_NQR_line_MHz": 10.8}}}, "structure": {"cell": {"a": 7.234, "b": 4.423, "c": 16.834}, "sites": [["Li", "4c", 0.0132, 0.25, 0.0671], ["Ca", "4c", 0.0094, 0.25, 0.7797], ["Ca", "4c", 0.1571, 0.25, 0.5625], ["In", "4c", 0.1587, 0.25, 0.3464], ["Ge", "4c", 0.2289, 0.25, 0.9363], ["Ge", "4c", 0.2765, 0.25, 0.1861]], "relaxed_in": "r²SCAN", "starting_structure": "a measured one from the Crystallography Open Database"}, "ground_state": {"method": "r²SCAN", "program": "dft", "energy_above_hull_meV_per_atom": 0, "magnetic_order": "none"}, "notes_on_the_results": {"notes": ["By Löwdin's projections, In's p orbital along the axis of Vzz holds 0.71 electrons, and the two across it 0.70 each on average. These counts move charge from anions to cations, so they compare only between sites with like neighbours, and to about 0.03 electron. In our tests an imbalance of under 0.2 electron followed the gradient poorly.", "Where the asymmetry is near 1, Vzz's sign and axis say little.", "The remaining notes are on the crystal's structure and ground state.", "In r²SCAN, a gap as narrow as this crystal's is often half the real one, or less."]}, "run_times": {"this_property": ["r²SCAN single point with electric field gradients (24 atoms, 80 k-points): 16 s on 16 vCPUs (AMD EPYC).", "r²SCAN single point (24 atoms, 80 k-points): 22 s on 16 vCPUs (AMD EPYC).", "Together these used 10 vCPU-minutes."]}}